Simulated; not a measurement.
{"formula": "NbVF6", "space_group": "P-1", "property": "phonon spectrum", "method": {"name": "harmonic phonons by finite displacements in r²SCAN+U", "program": "The DFT code for the forces and phonopy 4.13 for the interpolation, with our own scripts for the force constants and sums", "known_error": "In our tests of r²SCAN on magnetic insulators, mostly with a U, the highest optical frequency at Γ, without any longitudinal shift, was typically 1% from the measured one and at worst 35% (17 crystals), and the entropy, which lacks the spins' part, up to 22% too low (4)."}, "notes": ["The force constants are from frozen waves at 12 distinct wavevectors, on a superlattice that is at least 10 Å across. One further wave was calculated apart, and the interpolation doesn't use it.", "The LO–TO splitting is from Born charges and ε∞ found by perturbation theory with PBEsol+U, on the crystal as relaxed in PBEsol+U, with a U of 3.5 eV on Nb and 2.4 eV on V, so the longitudinal modes and the highest frequency are less sure than the rest.", "The optical frequencies at Γ are without the shift of the longitudinal modes.", "The sums over the modes are given whether or not the crystal survives to each temperature, and leave out anharmonicity, thermal expansion and the spins' part.", "An instability between the calculated wavevectors could be missed, as could a weak one to a uniform strain.", "The Debye temperature is that of a Debye spectrum with the same mean frequency, and can lie far from the usual one, which rests on the sound waves.", "Wavevectors q are in the reciprocal axes of the conventional cell.", "The remaining notes are on the crystal's structure and ground state.", "r²SCAN+U can choose the wrong magnetic order, or give one to a crystal that really has none."], "caution": "Some of these results are doubtful; see the notes after them.", "values": {"has_imaginary_modes": false, "highest_frequency_cm-1": 635, "optical_frequencies_at_gamma_cm-1": [71, 96, 154, 169, 178, 185, 214, 223, 232, 235, 242, 248, 329, 338, 367, 393, 484, 501, 512, 531, 567], "highest_longitudinal_frequency_at_gamma_cm-1": 635, "frequencies_at_zone_boundary_cm-1": {"q = (0, 1/2, 1/2)": [55, 65, 74, 95, 106, 148, 161, 164, 182, 191, 192, 217, 219, 234, 252, 356, 361, 380, 400, 515, 518, 519, 536, 567], "q = (1/2, 1/2, 1/2)": [57, 98, 102, 107, 118, 131, 141, 147, 187, 212, 220, 232, 247, 274, 275, 302, 303, 345, 401, 486, 513, 537, 577, 578], "q = (1/2, 0, 1/2)": [60, 68, 104, 106, 128, 141, 160, 161, 171, 190, 205, 217, 230, 238, 244, 349, 364, 396, 462, 502, 504, 518, 542, 569], "q = (1/2, 1/2, 0)": [62, 66, 100, 104, 118, 144, 153, 170, 180, 186, 204, 214, 225, 244, 254, 347, 361, 395, 443, 504, 511, 523, 539, 569], "q = (0, 1/2, 0)": [70, 85, 93, 110, 128, 129, 136, 172, 176, 199, 216, 230, 245, 275, 281, 308, 320, 334, 394, 484, 512, 521, 576, 595], "q = (1/2, 0, 0)": [74, 88, 106, 106, 112, 129, 143, 155, 185, 200, 220, 235, 240, 253, 305, 315, 319, 331, 392, 489, 506, 534, 577, 584], "q = (0, 0, 1/2)": [83, 88, 100, 102, 124, 141, 149, 157, 168, 200, 205, 225, 258, 259, 267, 308, 318, 338, 404, 487, 509, 519, 576, 604]}, "dispersion_cm-1": {"(ζ, 0, 0)": {"ζ = 0": [0, 0, 0, 71, 96, 157, 173, 178, 185, 214, 227, 232, 235, 242, 248, 331, 339, 368, 393, 484, 501, 531, 567, 615], "ζ = 1/8*": [18, 30, 31, 77, 99, 156, 173, 176, 184, 205, 222, 235, 241, 245, 253, 330, 335, 365, 393, 485, 502, 532, 568, 606], "ζ = 1/4": [47, 59, 61, 88, 105, 149, 162, 179, 180, 192, 225, 234, 243, 244, 276, 324, 326, 356, 393, 487, 504, 533, 571, 590], "ζ = 3/8*": [66, 86, 89, 97, 110, 141, 147, 163, 185, 195, 224, 233, 242, 250, 298, 311, 323, 342, 392, 488, 506, 533, 575, 584], "ζ = 1/2": [74, 88, 106, 106, 112, 129, 143, 155, 185, 200, 220, 235, 240, 253, 305, 315, 319, 331, 392, 489, 506, 534, 577, 584]}, "(0, ζ, 0)": {"ζ = 0": [0, 0, 0, 71, 96, 158, 171, 178, 185, 217, 225, 232, 240, 242, 248, 332, 340, 367, 393, 484, 508, 515, 567, 626], "ζ = 1/8*": [16, 27, 32, 79, 96, 156, 170, 174, 185, 212, 220, 236, 242, 245, 255, 328, 337, 363, 394, 484, 509, 515, 568, 622], "ζ = 1/4*": [39, 55, 61, 93, 102, 150, 164, 168, 183, 205, 217, 234, 243, 253, 274, 314, 332, 353, 395, 484, 510, 517, 571, 612], "ζ = 3/8*": [60, 78, 82, 101, 116, 140, 148, 169, 180, 201, 216, 232, 243, 264, 295, 296, 325, 341, 395, 484, 511, 520, 574, 600], "ζ = 1/2": [70, 85, 93, 110, 128, 129, 136, 172, 176, 199, 216, 230, 245, 275, 281, 308, 320, 334, 394, 484, 512, 521, 576, 595]}, "(0, 0, ζ)": {"ζ = 0": [0, 0, 0, 71, 96, 155, 169, 178, 185, 215, 223, 232, 242, 248, 249, 329, 338, 367, 393, 484, 506, 513, 567, 630], "ζ = 1/8*": [24, 30, 36, 77, 97, 154, 168, 175, 187, 209, 214, 239, 242, 248, 258, 321, 334, 363, 397, 485, 507, 514, 568, 627], "ζ = 1/4*": [49, 57, 70, 93, 99, 150, 164, 170, 183, 196, 212, 233, 246, 254, 276, 303, 328, 354, 402, 486, 508, 516, 571, 618], "ζ = 3/8*": [71, 81, 91, 105, 108, 147, 155, 165, 170, 195, 210, 228, 250, 261, 277, 298, 321, 344, 404, 486, 509, 518, 574, 608], "ζ = 1/2": [83, 88, 100, 102, 124, 141, 149, 157, 168, 200, 205, 225, 258, 259, 267, 308, 318, 338, 404, 487, 509, 519, 576, 604]}}, "density_of_states": {"bin_width_cm-1": 40, "percent_of_modes": [1, 7, 11, 10, 11, 13, 7, 4, 7, 5, 2, 0, 9, 4, 7, 1]}, "mean_frequency_cm-1": 274, "mean_frequency_by_element_cm-1": {"Nb": 251, "V": 267, "F": 279}, "debye_temperature_of_the_mean_frequency_K": 525, "widest_gap_cm-1": 19, "branch_groups": [{"branches": 19, "range_cm-1": [0, 462], "kinetic_energy_percent": {"F": 72, "V": 15, "Nb": 12}}, {"branches": 5, "range_cm-1": [481, 635], "kinetic_energy_percent": {"F": 86, "Nb": 13}}], "zero_point_energy_meV_per_atom": 50.9, "vibrational_free_energy_meV_per_atom": {"50 K": 51, "100 K": 48, "200 K": 35, "298 K": 13, "600 K": -93, "1000 K": -291}, "vibrational_entropy_J_per_K_mol_atoms": {"50 K": 2.3, "100 K": 7.5, "200 K": 17.5, "298 K": 25.3, "600 K": 41.1, "1000 K": 53.5}, "isochoric_heat_capacity_J_per_K_mol_atoms": {"50 K": 4.5, "100 K": 10.8, "200 K": 17.9, "298 K": 21.0, "600 K": 23.8, "1000 K": 24.5}, "isochoric_specific_heat_at_298_K_J_per_g_K": 0.652, "mean_on_site_force_constant_N_per_m": {"Nb": 512, "V": 254, "F": 118}, "rms_displacement_along_one_axis_at_298_K_Å": null, "rms_displacement_along_one_axis_at_0_K_Å": null, "rms_displacement_by_axis_at_298_K_Å": null}, "structure": {"cell": {"a": 5.246, "b": 5.26, "c": 5.531, "alpha": 64.7, "beta": 63.33, "gamma": 61.99}, "sites": [["Nb", "1a", 0, 0, 0], ["V", "1h", 0.5, 0.5, 0.5], ["F", "2i", 0.1475, 0.3409, 0.768], ["F", "2i", 0.2276, 0.8491, 0.2682], ["F", "2i", 0.3723, 0.7545, 0.7575]], "relaxed_in": "r²SCAN+U (U = 1 eV on V)", "starting_structure": "a calculated one from the Materials Project"}, "ground_state": {"method": "r²SCAN+U", "program": "dft", "energy_above_hull_meV_per_atom": 5, "magnetic_order": "ferromagnetic"}, "notes_on_the_results": {"notes": ["No mode is imaginary at the wavevectors that were calculated. Between them the interpolation dips to 22i cm⁻¹ in a few modes, which is probably its own error. Calculated directly at q = (0, 1/5, 1/5), where it gave 21i, the lowest mode is 26 cm⁻¹. At its other dips, calculated directly, the lowest mode is 17 cm⁻¹ at q = (1/4, 1/8, 1/8).", "The zone's boundary is listed only where a wave doubles the cell. The softest mode there has 39% of its kinetic energy on Nb, 37% on F and 24% on V.", "The displacements are unsettled and may be far off, and the sums at 50 to 200 K are less sure than the rest, since they rest on the longest waves, which the interpolation makes too soft.", "The forces are those of its calculated ferromagnetic order at 0 K.", "The dispersion's lines are in the reciprocal axes of the conventional cell, and run from Γ up to the wave that doubles the primitive cell. A point with * is interpolated, which is least sure for the lowest branches, and can make a real mode imaginary. At ζ = 0 the longitudinal modes have their shift for that direction. Here the interpolation may well make the lowest modes too soft.", "The remaining notes are on the crystal's structure and ground state.", "The crystal's relaxation began in space group R-3 with 8 atoms in the primitive cell, and didn't keep that symmetry.", "The crystal has moments on Nb, which has no U, and in our tests on such compounds the gap in r²SCAN+U was typically a third of HSE06's."]}, "run_times": {"this_property": ["r²SCAN+U single point, 124 runs (spin-polarised): from 22 s (8 atoms, 8×8×8 k-mesh) to 2.7 min (16 atoms, 256 k-points) on 16 vCPUs, summing to 1.8 h.", "r²SCAN+U single point, 74 runs (spin-polarised): from 24 s (8 atoms, 490 k-points) to 6.4 min (64 atoms, 60 k-points) on 16 vCPUs (AMD EPYC), summing to 3.3 h.", "PBEsol+U single point, 4 runs (8 atoms, spin-polarised): from 8 s (48 k-points, light settings) to 12 s (100 k-points) on 4 vCPUs (AMD EPYC), summing to 37 s.", "PBEsol+U search for the lowest filling of the orbitals, 2 runs (8 atoms, 3×3×3 k-mesh, spin-polarised, light settings): 6 to 30 s each on 4 vCPUs (AMD EPYC).", "PBEsol+U relaxation, 3 runs (8 atoms, spin-polarised): from 13 s (100 k-points, 10 steps) to 15 s (7×7×7 k-mesh, 2 steps) on 16 vCPUs (AMD EPYC), summing to 43 s.", "PBEsol+U single point with band energies, 3 runs (8 atoms, 7×7×7 k-mesh, spin-polarised): from 9 s (bands at 15 k-points) to 15 s (bands at 262 k-points) on 16 vCPUs (AMD EPYC), summing to 38 s.", "PBEsol+U DFPT permittivity and Born charges with their ground state (8 atoms, 6×6×6 k-mesh, 6×6×6 k-mesh for the field's response in a reduced basis, 8×8×8 k-mesh for the sum of the electric susceptibility, spin-polarised): 2.1 min on 16 vCPUs (AMD EPYC).", "phonopy, phonon spectrum and thermal properties from given force constants (8 atoms): 3 s on 4 vCPUs (AMD EPYC).", "phonopy, phonon density of states from given force constants (8 atoms): 3 s on 4 vCPUs (AMD EPYC).", "phonopy, phonon dispersion from given force constants (8 atoms): 1 s on 4 vCPUs (AMD EPYC).", "Together these used 83 vCPU-hours."]}}